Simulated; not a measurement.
{"formula": "Sm2O2Se", "space_group": "P-3m1", "property": "elastic stiffness", "method": {"name": "r²SCAN, from the stresses under strains of about 1% with the atoms relaxed, at 0 K", "program": "our DFT code", "known_error": "In our tests of r²SCAN on semiconductors and insulators without moments, the bulk modulus was typically 6% from the measured one (167 crystals), and the shear modulus 4%, mostly too high (57)."}, "notes": ["The constants are the independent ones, in Voigt's notation, with x along a and y in the plane of a and b.", "The first three moduli are a polycrystal's, as Hill's means of Reuss's and Voigt's bounds, and they give the sound speeds and the Debye temperature. The hydrostatic bulk modulus is a single crystal's, in the limit of zero pressure. The minimum conductivity is Cahill's estimate of what vibrations alone would carry in the same solid fully disordered, at high temperature, and isn't the crystal's.", "An elastically stable crystal can still have unstable vibrations.", "With 4f held in the core, any softening from those electrons' order or their response to a strain is left out. In our tests on 19 such crystals of trivalent lanthanides, eight of them elements, the bulk modulus was typically 4% from the measured one.", "The remaining notes are on the crystal's structure and ground state.", "Sm is calculated as trivalent, with its 4f electrons held in the core, so their moment and levels are left out. Its PAW file is pslibrary's, regenerated with an added f projector that was set by agreement with VASP.", "Sm's empty 4f level may really lie below the conduction band, and narrow the gap.", "The gap in r²SCAN is usually too narrow, unless a real 4f level lies inside it."], "caution": "The crystal's structure or ground state is in some doubt; see the notes after the results.", "structure": {"cell": {"a": 3.935, "c": 6.943}, "sites": [["Sm", "2d", "1/3", "2/3", 0.2895], ["O", "2d", "1/3", "2/3", 0.6254], ["Se", "1a", 0, 0, 0]], "relaxed_in": "r²SCAN", "starting_structure": "a measured one from the Crystallography Open Database"}, "values": {"bulk_modulus_GPa": 114, "shear_modulus_GPa": 61.9, "young_modulus_GPa": 157, "poisson_ratio": 0.27, "elastically_stable": true, "elastic_constants_GPa": {"C11": 188, "C12": 81.8, "C13": 72.4, "C33": 193, "C44": 72.5, "C14": -1.8}, "density_g_per_cm3": 7.34, "hydrostatic_bulk_modulus_GPa": 114, "bulk_modulus_bounds_GPa": [114, 114], "shear_modulus_bounds_GPa": [61.2, 62.5], "universal_anisotropy_index": 0.1, "bulk_over_shear_modulus": 1.84, "young_moduli_along_x_y_z_GPa": [142, 142, 154], "linear_compressibilities_along_x_y_z_per_TPa": [2.9, 2.9, 3.01], "longitudinal_sound_speed_km_per_s": 5.17, "transverse_sound_speed_km_per_s": 2.9, "mean_sound_speed_km_per_s": 3.23, "debye_temperature_K": 363, "minimum_lattice_thermal_conductivity_W_per_m_K": 0.87}, "ground_state": {"method": "r²SCAN", "program": "our DFT code", "energy_above_hull_meV_per_atom": 0, "magnetic_order_without_4f_moments": "none"}, "notes_on_the_results": {"notes": ["The remaining notes are on the crystal's structure and ground state.", "Learned potentials relaxed some other structures of this formula and put them higher, and DFT didn't calculate them, so one may still be lower."]}, "run_times": {"this_property": ["Our DFT code, r²SCAN relaxation in a fixed cell for the elastic constants, 4 runs (5 atoms, 243 k-points, 4 steps): 20 to 29 s each on 4 vCPUs (AMD EPYC), summing to 1.7 min."]}}